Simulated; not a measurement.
{"formula": "NaTlPo", "space_group": "P4/nmm", "property": "orbital make-up of the electronic states", "method": {"name": "r²SCAN+rVV10, with Löwdin's projections of the states", "program": "our DFT code", "known_error": "In our tests on 61 crystals, our DFT code and VASP agreed within 0.05 eV on a centre and 1 point on a share nine times in ten, but another choice of orbitals often changes a share by 10 to 60% of itself, and typically moves a centre by 0.1 eV, or by 0.3 for an early metal's d and 0.7 for a metal's p."}, "notes": ["Our DFT code projects the states on free atoms' orbitals, made orthogonal by Löwdin's method, and our own script averages over energy, so counts and shares are approximate.", "A shell's centre is the mean energy of the middle 80% of its filled states, over all its element's atoms, and its marks are the means around their 10% and 90% points. Its count includes its share of the bonds, so a formally empty shell has one too.", "Energies are from the valence-band top, and states are counted down to −17 eV. A shell may have gaps between its marks, so its centre is a mean and needn't be a level. Weight in a distant band can pull a mark far out, and the centre too.", "The shares of the highest filled and the lowest empty state are means over any states that are degenerate with them. Those within 0.3 eV can differ, since a flatter band nearby can outweigh that state.", "The rest of the states lies in shells that aren't named, such as most elements' outer s, or in no orbital, as between the atoms. Most metals' empty p shells aren't projected on, so their neighbours' counts and shares take in part of that weight.", "These states are calculated without spin–orbit coupling, which would split Po 6p and Tl 6p, and could mix or swap the make-up of the band edges.", "The remaining notes are on the crystal's structure and ground state.", "Nearly all the compounds of Po from which the hull is built are copies of like elements' compounds, so a missing competing phase is likelier than usual.", "The ground state's two gaps alone don't show whether spin–orbit coupling has inverted the bands.", "Without spin–orbit coupling, the gap in r²SCAN+rVV10 of a compound of Pb, Bi or Po can be far wider than the real one, as it is in PbTe and Bi₂Te₃.", "With spin–orbit coupling a gap in r²SCAN+rVV10 is usually too narrow, unless the bands are inverted, so it needn't be nearer the real one than the gap without."], "structure": {"origin_choice": 2, "cell": {"a": 5.126, "c": 7.626}, "sites": [["Na", "2a", 0.75, 0.25, 0], ["Tl", "2c", 0.25, 0.25, 0.3323], ["Po", "2c", 0.25, 0.25, 0.753]], "relaxed_in": "r²SCAN+rVV10", "starting_structure": "a guess, made by putting other elements into another crystal's structure, with its cell estimated from like compounds, by learned potentials and a fit to DFT's volumes"}, "values": {"filled_shells": {"Tl 6s": {"electrons_per_atom": 1.9, "centre_eV": -5.1, "lower_mark_eV": -5.8, "upper_mark_eV": -0.8}, "Tl 6p": {"electrons_per_atom": 1.2, "centre_eV": -2.23, "lower_mark_eV": -9.5, "upper_mark_eV": -0.8}, "Po 6p": {"electrons_per_atom": 4.7, "centre_eV": -1.36, "lower_mark_eV": -3.4, "upper_mark_eV": -0.4}}, "shares_within_0.3_eV_of_the_valence_band_top_percent": {"Po 6p": 75, "Tl 6s": 17, "Tl 6p": 5, "the rest": 4}, "shares_within_0.3_eV_of_the_conduction_band_bottom_percent": {"Tl 6p": 64, "Po 6p": 5, "Tl 6s": 1, "the rest": 30}, "shares_of_the_highest_filled_state_percent": {"Po 6p": 78, "Tl 6s": 19, "Tl 6p": 1, "the rest": 2}, "shares_of_the_lowest_empty_state_percent": {"Tl 6p": 67, "Po 6p": 1, "the rest": 32}}, "ground_state": {"method": "r²SCAN+rVV10", "program": "our DFT code", "energy_above_hull_meV_per_atom": 23, "magnetic_order": "none"}, "run_times": {"this_property": ["Our DFT code, r²SCAN+rVV10 single point with density of states (6 atoms, 100 k-points, 968-point k-mesh for the density of states): 15 s on 16 vCPUs (Intel Xeon)."]}}